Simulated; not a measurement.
{"formula": "BiCuNiS3", "space_group": "P2_12_12_1", "property": "electric field gradients and quadrupole couplings", "method": {"name": "r²SCAN", "program": "our DFT code", "known_error": "In our tests on 74 crystals, 83 quadrupole couplings of various elements lay typically 10% from the measured ones, and within 25% four times in five, though small ones can be far off."}, "notes": ["The gradients are for atoms at rest. Vzz is the tensor's principal value of largest size. A coupling is the size of eQVzz/h, for the isotope's tabulated quadrupole moment Q (Stone, IAEA, INDC(NDS)-0833, 2021, and for Bi arXiv:2503.19488). A site's number counts its element's sites in the structure's order. The gradients are calculated with harder PAW data than usual, which can change the gradients at elements other than Bi by about a tenth.", "Spin–orbit coupling is left out, which can move the gradients at and beside Bi. In our tests it moved some heavy elements' by next to nothing, and Bi's in Bi₂Se₃ by over half.", "The gradient at Ni is less sure than the known error says. In our repeats of gradients over 0.3 × 10²¹ V/m² that passed our other checks, our DFT code's and VASP's sizes differed by over a quarter at 17 of 48 sites of Ni and 12 of 44 of Ir, against 4% of all others.", "The remaining notes are on the crystal's structure and ground state.", "r²SCAN puts Cu's and Ag's filled d levels too high, so such a compound's gap is typically 0.6 to 1.1 eV too narrow, and can close."], "caution": "The crystal's structure or ground state is in some doubt; see the notes after the results.", "values": {"sites": {"Bi": {"Vzz_1e21_V_per_m2": -33.4, "asymmetry": 0.74, "Vzz_axis": "at 53° to its shortest bond (to S)", "isotope": "209Bi", "quadrupole_coupling_size_MHz": 341, "highest_NQR_line_MHz": 54.3}, "Cu": {"Vzz_1e21_V_per_m2": 2.12, "asymmetry": 0.2, "isotope": "63Cu", "quadrupole_coupling_size_MHz": 11.3, "highest_NQR_line_MHz": 5.68}, "Ni": {"Vzz_1e21_V_per_m2": -7.6, "asymmetry": 0.34, "isotope": "61Ni", "quadrupole_coupling_size_MHz": 29.8, "highest_NQR_line_MHz": 15.2}, "S1": {"Vzz_1e21_V_per_m2": -4.5, "asymmetry": 0.45, "isotope": "33S", "quadrupole_coupling_size_MHz": 7.55, "highest_NQR_line_MHz": 3.9}, "S2": {"Vzz_1e21_V_per_m2": -6.1, "asymmetry": 0.72, "isotope": "33S", "quadrupole_coupling_size_MHz": 10.2, "highest_NQR_line_MHz": 5.55}, "S3": {"Vzz_1e21_V_per_m2": -6.6, "asymmetry": 0.31, "isotope": "33S", "quadrupole_coupling_size_MHz": 11.1, "highest_NQR_line_MHz": 5.63}}}, "structure": {"cell": {"a": 4.906, "b": 7.554, "c": 12.365}, "sites": [["Bi", "4a", 0.0765, 0.1217, 0.1333], ["Cu", "4a", 0.0185, 0.1205, 0.4371], ["Ni", "4a", 0.0046, 0.6302, 0.7494], ["S", "4a", 0.2147, 0.3791, 0.7035], ["S", "4a", 0.222, 0.6348, 0.9069], ["S", "4a", 0.2236, 0.1242, 0.9067]], "relaxed_in": "r²SCAN", "starting_structure": "a calculated one from the Open Quantum Materials Database"}, "ground_state": {"method": "r²SCAN", "program": "our DFT code", "energy_above_hull_meV_per_atom": 0, "magnetic_order": "none"}, "notes_on_the_results": {"notes": ["By Löwdin's projections, Bi's p orbital along the axis of Vzz holds 0.88 electrons, and the two across it 0.75 each on average. These counts move charge from anions to cations, so they compare only between sites with like neighbours, and to about 0.03 electron. In our tests an imbalance of under 0.2 electron followed the gradient poorly.", "The remaining notes are on the crystal's structure and ground state.", "The ground state's band edges weren't searched for again with spin–orbit coupling, so its gap with that may be too wide."]}, "run_times": {"this_property": ["Our DFT code, r²SCAN single point with electric field gradients (24 atoms, 96 k-points, 800 eV cutoff): 53 s on 16 vCPUs (AMD EPYC).", "Our DFT code, r²SCAN single point (24 atoms, 96 k-points): 29 s on 16 vCPUs (AMD EPYC).", "Together these used 22 vCPU-minutes."]}}